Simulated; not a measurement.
{"material": "HfO2, as a (111) film at +1% biaxial strain", "series": ["Fluorite oxides, in a cell of 32 formula units, as a (111) film at +1% strain: the host changes", "HfO2, in a cell of 32 formula units, as a film at +1% strain: the film's plane changes", "HfO2, in a cell of 32 formula units, as a (111) film: the strain changes"], "method": "Plane-wave PAW DFT in our DFT code, with static nuclei, in a neutral periodic cell of 32 formula units, Hf32O64. Structures were searched with the learned potential PET-MAD, which also proposed the steps, and relaxed on r²SCAN+rVV10's forces at the k-point (¼, ¼, ¼). Values in r²SCAN, PBEsol and LDA are each relaxed again in that functional, on its own lattice, and HSE06's are single points on the r²SCAN+rVV10 structures. Energies, gaps and charges are taken on four k-points that include Γ, after a search for lower electronic states, which also tries spin in the main method, and in the others if the gap is narrow. A gap is between the last filled and the first empty level there, a defect's included. The smooth cutoff is centred at 570 eV, or 510 eV in HSE06. The film is a bulk cell with no surfaces, whose plane is held at this strain from the same composition's stress-free polar phase (positive is tensile). It can stretch and shear out of that plane. The polar phase's long axis is a, its polar and spacer layers alternate along b, and its polar axis is c. Space groups are those of the pure oxides. Each phase was tested for a plateau by relaxing its atoms further, towards 0.001 eV/Å, and then its cell if they moved, and any fall of over 0.5 meV per formula unit was kept. Coordinations are Hoppe's effective ones, with their weighted bond lengths. Each rival phase is clamped to the same plane, in the lowest of the orientations that fit it best. The polar phase has the film's named orientation, and is listed again in its own lowest one, which is the fair match for its rivals. Lattices are in the first one's axes. The other methods keep the main one's orientations, which needn't be their lowest, as the functionals differ in how far they favour a denser one. A phase that wasn't found may last in an orientation that fits less well. Two cells' levels are lined up by the mean electrostatic potential at their O atoms. There is no vibrational, surface or interface energy.", "known_errors": ["The checks against measurements give mean differences, for r²SCAN+rVV10 unless another method is named. Our marks were set beforehand. A value's is in brackets, and changes between compositions or stresses have to be within 50% of their size, with 80% going the right way.", "The polar phase's lattice constants, against measured ones of HfO2 with Ce, Y or Zr and of ZrO2: 0.6% off on 16 values (mark 1%). This met our marks.", "The HSE06 gap, against a film of Hf0.5Zr0.5O2: 6% too high on 1 value (mark 10%). This met our marks.", "The tetragonal phase's energy over the monoclinic's at 0 K, against the heats of that change in hot HfO2 and ZrO2: 28% too high on 2 values (mark 30%); the change is 98% off. This missed our marks.", "Whether the dopants with which one lab found a high remanent polarisation (Y, La, Sr, Ba, Nd, Sm and Er) favour polar over monoclinic HfO2, at 6.25%, more than those with a low one (Al, Ga, In, Mg, Co and Ni): 42 of 42 pairs go the right way. This met our marks. The order within either group wasn't tested.", "Which way HfO2's phases move with more Y, Sr, Ba, Mg or Ce, against experiment: 5 of 6 go the right way. This met our marks. The wrong one is Mg's.", "Other dopants weren't checked, nor the effects of vacancies or strain.", "VASP's r²SCAN+rVV10 differs by 6% on 23 energies (of 36 meV per formula unit on average).", "In undoped crystals, on 33 energies (of 47 meV per formula unit on average), the differences from the RPA are 6% for r²SCAN+rVV10, 33% for r²SCAN, 13% for PBEsol, 35% for LDA and 50% for HSE06.", "A doped cell's stress-free phases are searched twice, the second time harder. So a lower form may remain.", "Another quasi-random arrangement of the dopants changed 84 energies between phases by 24% on average, and 28 meV per formula unit at most."], "lowest_of_these": {"r²SCAN+rVV10": "antipolar", "r²SCAN": "antipolar", "PBEsol": "antipolar", "LDA": "antipolar"}, "phases": {"polar orthorhombic (Pca2₁)": {"search": "PET-MAD relaxed 1 start, of which 1 kept this phase, and r²SCAN+rVV10 refined 1.", "r²SCAN+rVV10": {"a_b_c_A": [5.256, 5.039, 5.06], "angles_deg": [90.7, 90.7, 90.6], "volume_per_cation_site_A3": 33.49, "by_element": {"Hf": {"coordination": 6.8, "bond_A": 2.138, "bader_charge_e": 2.73}, "O": {"coordination": 3.4, "bond_A": 2.137, "bader_charge_e": -1.37}}, "mean_anion_shifts_from_fluorite_A": {"tetragonal_along_a": 0.355, "polar_along_c": 0.278, "antipolar_along_c": 0.278}, "mean_stress_in_the_plane_GPa": 3.9}, "r²SCAN": {"a_b_c_A": [5.272, 5.05, 5.075], "angles_deg": [90.7, 90.7, 90.6]}, "PBEsol": {"a_b_c_A": [5.253, 5.038, 5.057], "angles_deg": [90.7, 90.7, 90.7]}, "LDA": {"a_b_c_A": [5.206, 4.997, 5.013], "angles_deg": [90.7, 90.7, 90.7]}, "gap_eV": {"r²SCAN+rVV10": 4.94, "r²SCAN": 4.95, "PBEsol": 4.35, "LDA": 4.33}}, "monoclinic (P2₁/c)": {"search": "PET-MAD relaxed 4 starts, of which 4 kept this phase, and r²SCAN+rVV10 refined 3.", "r²SCAN+rVV10": {"a_b_c_A": [5.065, 5.279, 4.909], "angles_deg": [89.6, 94.7, 90.1], "volume_per_cation_site_A3": 32.7, "by_element": {"Hf": {"coordination": 6.7, "bond_A": 2.119, "bader_charge_e": 2.72}, "O": {"coordination": 3.4, "bond_A": 2.116, "bader_charge_e": -1.36}}, "mean_stress_in_the_plane_GPa": -5.9}, "r²SCAN": {"a_b_c_A": [5.085, 5.29, 4.923], "angles_deg": [89.7, 94.7, 90.1]}, "PBEsol": {"a_b_c_A": [5.063, 5.281, 4.904], "angles_deg": [89.6, 94.8, 90.0]}, "LDA": {"a_b_c_A": [5.013, 5.241, 4.862], "angles_deg": [89.6, 94.8, 90.1]}, "gap_eV": {"r²SCAN+rVV10": 4.81, "r²SCAN": 4.81, "PBEsol": 4.18, "LDA": 4.16}}, "antipolar orthorhombic (Pbca)": {"search": "PET-MAD relaxed 4 starts, of which 4 kept this phase, and r²SCAN+rVV10 refined 2.", "r²SCAN+rVV10": {"a_b_c_A": [5.245, 5.023, 5.066], "angles_deg": [90.8, 90.7, 90.9], "volume_per_cation_site_A3": 33.36, "by_element": {"Hf": {"coordination": 6.9, "bond_A": 2.143, "bader_charge_e": 2.73}, "O": {"coordination": 3.5, "bond_A": 2.141, "bader_charge_e": -1.37}}, "mean_stress_in_the_plane_GPa": 5.1}, "r²SCAN": {"a_b_c_A": [5.257, 5.037, 5.081], "angles_deg": [90.8, 90.8, 91.0]}, "PBEsol": {"a_b_c_A": [5.243, 5.022, 5.063], "angles_deg": [90.8, 90.7, 90.9]}, "LDA": {"a_b_c_A": [5.2, 4.981, 5.018], "angles_deg": [90.9, 90.7, 90.9]}, "gap_eV": {"r²SCAN+rVV10": 4.81, "r²SCAN": 4.79, "PBEsol": 4.21, "LDA": 4.2}}, "tetragonal (P4₂/nmc)": {"search": "PET-MAD relaxed 3 starts, of which 3 kept this phase, and r²SCAN+rVV10 refined 2.", "r²SCAN+rVV10": {"a_b_c_A": [5.196, 5.058, 5.059], "angles_deg": [90.5, 91.4, 91.1], "volume_per_cation_site_A3": 33.22, "by_element": {"Hf": {"coordination": 6.5, "bond_A": 2.137, "bader_charge_e": 2.74}, "O": {"coordination": 3.2, "bond_A": 2.137, "bader_charge_e": -1.37}}, "mean_stress_in_the_plane_GPa": 2.0}, "r²SCAN": {"a_b_c_A": [5.217, 5.07, 5.071], "angles_deg": [90.6, 91.4, 91.1]}, "PBEsol": {"a_b_c_A": [5.188, 5.057, 5.058], "angles_deg": [90.5, 91.4, 91.2]}, "LDA": {"a_b_c_A": [5.129, 5.016, 5.018], "angles_deg": [90.5, 91.5, 91.3]}, "gap_eV": {"r²SCAN+rVV10": 5.22, "r²SCAN": 5.26, "PBEsol": 4.6, "LDA": 4.54}}, "non-polar orthorhombic (Pbcn)": {"search": "PET-MAD relaxed 3 starts, of which 1 kept this phase, and r²SCAN+rVV10 refined 1.", "not_found": "In r²SCAN+rVV10 it relaxed to a structure nearer to the polar phase. It ended 0.03 Å rms from the pure polar phase, with 0 atoms over 0.7 Å from its sites, and 2% of the way to another variant of it. That end lies at +0.8 meV per formula unit from the polar phase."}, "best-oriented polar": {"search": "PET-MAD relaxed 6 starts, of which 6 kept this phase, and r²SCAN+rVV10 refined 1.", "r²SCAN+rVV10": {"a_b_c_A": [5.256, 5.039, 5.06], "angles_deg": [90.7, 90.7, 90.6], "volume_per_cation_site_A3": 33.49, "by_element": {"Hf": {"coordination": 6.8, "bond_A": 2.138, "bader_charge_e": 2.73}, "O": {"coordination": 3.4, "bond_A": 2.137, "bader_charge_e": -1.37}}, "mean_stress_in_the_plane_GPa": 3.9}, "r²SCAN": {"a_b_c_A": [5.272, 5.05, 5.075], "angles_deg": [90.7, 90.7, 90.6]}, "PBEsol": {"a_b_c_A": [5.253, 5.038, 5.057], "angles_deg": [90.7, 90.7, 90.7]}, "LDA": {"a_b_c_A": [5.206, 4.997, 5.013], "angles_deg": [90.7, 90.7, 90.7]}, "gap_eV": {"r²SCAN+rVV10": 4.94, "r²SCAN": 4.95, "PBEsol": 4.35, "LDA": 4.33}}}, "r²SCAN+rVV10_structure_of_the_polar_phase": {"cell_A": [[10.511, -0.061, -0.068], [-0.055, 10.077, -0.068], [-0.055, -0.061, 10.119]], "fractional_positions": {"Hf": "0.0164 0.0093 0.9998; 0.0164 0.0093 0.4998; 0.9841 0.2414 0.2507; 0.9841 0.2414 0.7507; 0.0164 0.5093 0.9998; 0.0164 0.5093 0.4998; 0.9841 0.7414 0.2507; 0.9841 0.7414 0.7507; 0.2335 0.0076 0.2497; 0.2335 0.0076 0.7497; 0.2661 0.2416 0.9999; 0.2661 0.2416 0.4999; 0.2335 0.5076 0.2497; 0.2335 0.5076 0.7497; 0.2661 0.7416 0.9999; 0.2661 0.7416 0.4999; 0.5164 0.0093 0.9998; 0.5164 0.0093 0.4998; 0.4841 0.2414 0.2507; 0.4841 0.2414 0.7507; 0.5164 0.5093 0.9998; 0.5164 0.5093 0.4998; 0.4841 0.7414 0.2507; 0.4841 0.7414 0.7507; 0.7335 0.0076 0.2497; 0.7335 0.0076 0.7497; 0.7661 0.2416 0.9999; 0.7661 0.2416 0.4999; 0.7335 0.5076 0.2497; 0.7335 0.5076 0.7497; 0.7661 0.7416 0.9999; 0.7661 0.7416 0.4999", "O": "0.1348 0.1440 0.1253; 0.1161 0.1436 0.3749; 0.1348 0.1440 0.6253; 0.1161 0.1436 0.8749; 0.0658 0.4092 0.1791; 0.1832 0.4096 0.4300; 0.0658 0.4092 0.6791; 0.1832 0.4096 0.9300; 0.1348 0.6440 0.1253; 0.1161 0.6436 0.3749; 0.1348 0.6440 0.6253; 0.1161 0.6436 0.8749; 0.0658 0.9092 0.1791; 0.1832 0.9096 0.4300; 0.0658 0.9092 0.6791; 0.1832 0.9096 0.9300; 0.3841 0.1053 0.1246; 0.3663 0.1052 0.3750; 0.3842 0.1053 0.6246; 0.3663 0.1052 0.8750; 0.3166 0.3398 0.1807; 0.4329 0.3396 0.4301; 0.3166 0.3398 0.6807; 0.4329 0.3396 0.9301; 0.3841 0.6053 0.1246; 0.3663 0.6052 0.3750; 0.3841 0.6053 0.6246; 0.3663 0.6052 0.8750; 0.3166 0.8398 0.1807; 0.4329 0.8396 0.4301; 0.3166 0.8398 0.6807; 0.4329 0.8396 0.9301; 0.6348 0.1440 0.1253; 0.6161 0.1436 0.3749; 0.6348 0.1440 0.6253; 0.6161 0.1436 0.8749; 0.5658 0.4092 0.1791; 0.6832 0.4096 0.4300; 0.5658 0.4092 0.6791; 0.6832 0.4096 0.9300; 0.6348 0.6440 0.1253; 0.6161 0.6436 0.3749; 0.6348 0.6440 0.6253; 0.6161 0.6436 0.8749; 0.5658 0.9092 0.1791; 0.6832 0.9096 0.4300; 0.5658 0.9092 0.6791; 0.6832 0.9096 0.9300; 0.8842 0.1053 0.1246; 0.8663 0.1052 0.3750; 0.8841 0.1053 0.6246; 0.8663 0.1052 0.8750; 0.8166 0.3398 0.1807; 0.9329 0.3396 0.4301; 0.8166 0.3398 0.6807; 0.9329 0.3396 0.9301; 0.8842 0.6053 0.1246; 0.8663 0.6052 0.3750; 0.8841 0.6053 0.6246; 0.8663 0.6052 0.8750; 0.8166 0.8398 0.1807; 0.9329 0.8396 0.4301; 0.8166 0.8398 0.6807; 0.9329 0.8396 0.9301"}}, "run_times": ["one phase's search with PET-MAD, and its r²SCAN+rVV10 relaxations in our DFT code, 5 runs (96 atoms): 79 to 106 s each on 4 vCPUs (AMD EPYC).", "tighter r²SCAN+rVV10 relaxations of the phases in our DFT code, 7 runs (96 atoms): 50 to 242 s each on 8 vCPUs (AMD EPYC, Intel Xeon).", "one phase's r²SCAN+rVV10 relaxations in our DFT code as a clamped film, with starts and steps from PET-MAD, 6 runs (96 atoms): 85 to 270 s each on 4 vCPUs (AMD EPYC).", "r²SCAN+rVV10 single points in our DFT code, with a search for lower electronic states and Bader charges (96 atoms): 1,387 s on 16 vCPUs (Intel Xeon 6975P-C).", "the phases, bands and saddle relaxed again in r²SCAN, in our DFT code, with steps from PET-MAD (96 atoms): 4,427 s on 8 vCPUs (Intel Xeon).", "tighter r²SCAN relaxations of the phases in our DFT code (96 atoms): 328 s on 8 vCPUs (AMD EPYC).", "r²SCAN single points in our DFT code, with a search for lower electronic states (96 atoms): 356 s on 16 vCPUs (AMD EPYC).", "the phases, bands and saddle relaxed again in PBEsol, in our DFT code, with steps from PET-MAD (96 atoms): 3,248 s on 8 vCPUs (Intel Xeon).", "tighter PBEsol relaxations of the phases in our DFT code (96 atoms): 236 s on 8 vCPUs (AMD EPYC).", "PBEsol single points in our DFT code, with a search for lower electronic states (96 atoms): 197 s on 16 vCPUs (Intel Xeon).", "the phases, bands and saddle relaxed again in LDA, in our DFT code, with steps from PET-MAD (96 atoms): 3,887 s on 8 vCPUs (Intel Xeon).", "tighter LDA relaxations of the phases in our DFT code (96 atoms): 218 s on 8 vCPUs (AMD EPYC).", "LDA single points in our DFT code, with a search for lower electronic states (96 atoms): 163 s on 16 vCPUs (Intel Xeon).", "HSE06 single points in our DFT code, with a search for lower electronic states (96 atoms): 2,949 s on 16 vCPUs (AMD EPYC).", "r²SCAN+rVV10 single points in our DFT code, with a search for lower electronic states (96 atoms): 139 s on 16 vCPUs (Intel Xeon).", "HSE06 single points in our DFT code, with a search for lower electronic states (96 atoms): 78 s on one H100."]}